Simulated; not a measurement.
{"formula": "Ni4N", "space_group": "Pm-3m", "property": "Bader charges", "method": {"name": "r²SCAN, with Bader's analysis of the density", "program": "our DFT code", "known_error": "In our tests on over 100 crystals, our DFT code's and VASP's mean charges of an element differed by 0.01 e in the median, and by about 0.3 e at most, in perchlorates, where our DFT code's match a calculation with all the electrons."}, "notes": ["Sites are numbered by element in the order of the structure's list, and are given only where an element's atoms differ by 0.05 e or more.", "A Bader charge is not an oxidation state: in a salt it's usually smaller, and in an alloy it also counts how the atoms share the space.", "Our own script averages the atoms' charges, and gives any maximum of the density on a bond between two like atoms of a non-metal or metalloid to those atoms.", "The remaining notes are on the crystal's structure and ground state.", "r²SCAN can give a metal moments that are too large, or that the real one lacks, and can choose the wrong order."], "caution": "Some of these results are doubtful; see the notes after them.", "values": {"mean_charges_e": null}, "structure": {"cell": {"a": 3.699}, "sites": [["Ni", "1a", 0, 0, 0], ["Ni", "3c", 0, 0.5, 0.5], ["N", "1b", 0.5, 0.5, 0.5]], "relaxed_in": "r²SCAN", "starting_structure": "a calculated one from the Alexandria database"}, "ground_state": {"method": "r²SCAN", "program": "our DFT code", "energy_above_hull_meV_per_atom": 90, "magnetic_order": "ferrimagnetic", "kind_of_order_is_decided_in_this_method": false}, "notes_on_the_results": {"notes": ["A run for this analysis departs from the ground state's: a moment differs by 0.19 μB. So one of the two isn't converged, or they are in different states. For that reason its figures, which follow, don't count as the crystal's values.", "Bader charges, in e, as each element's mean: Ni +0.31 and N −1.22.", "Where an element's atoms differ, their charges by site are: Ni1 +0.01 to +0.07 and Ni2 +0.39.", "The atoms' regions have mean volumes, in Å³, of: Ni 10.8 and N 7.4.", "The remaining notes are on the crystal's structure and ground state.", "Learned potentials relaxed some other structures of this formula and put them higher, and DFT didn't calculate them, so one may still be lower.", "The magnetic order is undecided, since the runs disagree on how the lowest states rank.", "In its magnetic order, a distortion strains the crystal by up to 0.3% and shifts atoms by up to 0.02 Å, which is averaged out in the structure that is given."]}, "run_times": {"this_property": ["Our DFT code, r²SCAN single point with Bader charges (10 atoms, 1,024 k-points, spin-polarised): 59 s on 16 vCPUs (AMD EPYC)."]}}